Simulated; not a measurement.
{"series": "A film of polar (Pca2₁) HfO₂, at the polar bulk's lattice, between Mo-ended MoN(0001) electrodes", "what_changes": "the film's orientation", "about": "These values are gathered from the members' own records, and the series may have further members that aren't given here. A pair of members is compared in the methods that have both. The methods disagree on it if two put it in opposite orders, each by more than any stated margin, and it's otherwise too close to tell if one is within that margin. Signs are counted likewise. A percentage is null where the mean size is within the margin. Agreement between methods doesn't show that they're right.", "quantities": [{"quantity": "the electron barrier at the top electrode, with the polarisation pointing towards it, with HSE06's band edges, in eV", "methods_and_checks": ["Each is a shorted, periodic stack at 0 K, relaxed in r²SCAN+rVV10 in VASP from one domain, with interfaces that the learned potential PET-MAD proposed. The other methods are single points on that structure. The electrodes are strained onto the film, by amounts and in cells that can differ between members. An alloy is one ordered arrangement. A stack with an electrode of pure Fe, Co or Ni has collinear spin, and any other has no spin, even if it's magnetic. A barrier is the distance from the Fermi level to the film's band edge, extrapolated to its outermost cations along the straight line of the electrostatic potential at its middle's atoms, whose slope is the field. In a polar (001) fluorite that line is fitted with a tail from each face, which falls to 31% a plane, so its field is the one that the middle would have without the faces' distortions. The values with HSE06's edges are r²SCAN+rVV10's, moved by HSE06's shift of the edge in the film's bulk, so for one bulk their changes are r²SCAN+rVV10's own. These ideal interfaces miss our marks against measured ones, which are rough, oxidised and full of defects. Our 52 barriers with HSE06's edges are a mean of 0.6 eV (28%) off, counting three that we couldn't calculate as wholly wrong, and their changes between electrodes 0.47 eV (94%), with 71% of signs right. In GaN the Fermi level always came out too near the valence band, by up to 1.2 eV. In our own tests, HSE06 in the whole stack differed from its edges alone by a mean of 0.15 eV, and by up to 0.7 (25%). An electrode twice as thick moved two stacks' barriers by up to 0.07 eV (3%), and Quantum ESPRESSO matched VASP's PBEsol barriers to a mean of 0.01 eV (under 1%). Faces of nearly the same energy can have very different barriers, and the search can miss a lower one. Between HfO₂, Hf₀.₅Zr₀.₅O₂ and ZrO₂ on one electrode, beyond the usual shift between those films, 30% of the barriers differed by over 0.25 eV (14% of their mean), and the worst by 2.5 eV, which can reverse the change on switching. So such a difference may come from the face that was found, and not from the film or electrode."], "members": [{"member": "(001), 8 cation planes thick", "note": "Its cell has 79 Å², with an electrode strained by up to 6%.", "HSE06's edges on r²SCAN+rVV10's line-up": 2.72}, {"member": "(111), 6 cation planes thick", "note": "Its cell has 45 Å², with an electrode strained by up to 6%.", "HSE06's edges on r²SCAN+rVV10's line-up": 2.0}]}, {"quantity": "the electron barrier at the top electrode, with the polarisation pointing towards it, in eV", "methods_and_checks": ["Each is a shorted, periodic stack at 0 K, relaxed in r²SCAN+rVV10 in VASP from one domain, with interfaces that the learned potential PET-MAD proposed. The other methods are single points on that structure. The electrodes are strained onto the film, by amounts and in cells that can differ between members. An alloy is one ordered arrangement. A stack with an electrode of pure Fe, Co or Ni has collinear spin, and any other has no spin, even if it's magnetic. A barrier is the distance from the Fermi level to the film's band edge, extrapolated to its outermost cations along the straight line of the electrostatic potential at its middle's atoms, whose slope is the field. In a polar (001) fluorite that line is fitted with a tail from each face, which falls to 31% a plane, so its field is the one that the middle would have without the faces' distortions. These ideal interfaces miss our marks against measured ones, which are rough, oxidised and full of defects. Our 52 barriers with HSE06's edges are a mean of 0.6 eV (28%) off, counting three that we couldn't calculate as wholly wrong, and their changes between electrodes 0.47 eV (94%), with 71% of signs right. In GaN the Fermi level always came out too near the valence band, by up to 1.2 eV. In our own tests, HSE06 in the whole stack differed from its edges alone by a mean of 0.15 eV, and by up to 0.7 (25%). An electrode twice as thick moved two stacks' barriers by up to 0.07 eV (3%), and Quantum ESPRESSO matched VASP's PBEsol barriers to a mean of 0.01 eV (under 1%). Faces of nearly the same energy can have very different barriers, and the search can miss a lower one. Between HfO₂, Hf₀.₅Zr₀.₅O₂ and ZrO₂ on one electrode, beyond the usual shift between those films, 30% of the barriers differed by over 0.25 eV (14% of their mean), and the worst by 2.5 eV, which can reverse the change on switching. So such a difference may come from the face that was found, and not from the film or electrode."], "members": [{"member": "(001), 8 cation planes thick", "note": "Its cell has 79 Å², with an electrode strained by up to 6%.", "r²SCAN+rVV10": 2.29, "PBEsol": 2.02, "LDA": 1.94, "RPBE": 2.15, "TASK": 2.79}, {"member": "(111), 6 cation planes thick", "note": "Its cell has 45 Å², with an electrode strained by up to 6%.", "r²SCAN+rVV10": 1.58, "PBEsol": 1.34, "LDA": 1.26, "RPBE": 1.47, "TASK": 2.03}], "agreement": {"margin": 0.05, "all methods": {"on_each_member's_sign": {"agree": 2, "disagree": 0}, "on_each_pair's_order": {"agree": 1, "disagree": 0}}, "PBEsol against r²SCAN+rVV10": {"on_each_member's_sign": {"agree": 2, "disagree": 0}, "on_each_pair's_order": {"agree": 1, "disagree": 0}, "mean_difference": -0.255, "mean_absolute_difference_as_percent_of_the_mean_size": 13.2, "mean_absolute_difference_in_changes_between_members_as_percent_of_their_mean_size": 4.2}, "LDA against r²SCAN+rVV10": {"on_each_member's_sign": {"agree": 2, "disagree": 0}, "on_each_pair's_order": {"agree": 1, "disagree": 0}, "mean_difference": -0.335, "mean_absolute_difference_as_percent_of_the_mean_size": 17.3, "mean_absolute_difference_in_changes_between_members_as_percent_of_their_mean_size": 4.2}, "RPBE against r²SCAN+rVV10": {"on_each_member's_sign": {"agree": 2, "disagree": 0}, "on_each_pair's_order": {"agree": 1, "disagree": 0}, "mean_difference": -0.125, "mean_absolute_difference_as_percent_of_the_mean_size": 6.5, "mean_absolute_difference_in_changes_between_members_as_percent_of_their_mean_size": 4.2}, "TASK against r²SCAN+rVV10": {"on_each_member's_sign": {"agree": 2, "disagree": 0}, "on_each_pair's_order": {"agree": 1, "disagree": 0}, "mean_difference": 0.475, "mean_absolute_difference_as_percent_of_the_mean_size": 24.5, "mean_absolute_difference_in_changes_between_members_as_percent_of_their_mean_size": 7.0}}}, {"quantity": "the electron barrier at the top electrode, with the polarisation pointing away from it, with HSE06's band edges, in eV", "methods_and_checks": ["Each is a shorted, periodic stack at 0 K, relaxed in r²SCAN+rVV10 in VASP from one domain, with interfaces that the learned potential PET-MAD proposed. The other methods are single points on that structure. The electrodes are strained onto the film, by amounts and in cells that can differ between members. An alloy is one ordered arrangement. A stack with an electrode of pure Fe, Co or Ni has collinear spin, and any other has no spin, even if it's magnetic. A barrier is the distance from the Fermi level to the film's band edge, extrapolated to its outermost cations along the straight line of the electrostatic potential at its middle's atoms, whose slope is the field. In a polar (001) fluorite that line is fitted with a tail from each face, which falls to 31% a plane, so its field is the one that the middle would have without the faces' distortions. The values with HSE06's edges are r²SCAN+rVV10's, moved by HSE06's shift of the edge in the film's bulk, so for one bulk their changes are r²SCAN+rVV10's own. These ideal interfaces miss our marks against measured ones, which are rough, oxidised and full of defects. Our 52 barriers with HSE06's edges are a mean of 0.6 eV (28%) off, counting three that we couldn't calculate as wholly wrong, and their changes between electrodes 0.47 eV (94%), with 71% of signs right. In GaN the Fermi level always came out too near the valence band, by up to 1.2 eV. In our own tests, HSE06 in the whole stack differed from its edges alone by a mean of 0.15 eV, and by up to 0.7 (25%). An electrode twice as thick moved two stacks' barriers by up to 0.07 eV (3%), and Quantum ESPRESSO matched VASP's PBEsol barriers to a mean of 0.01 eV (under 1%). Faces of nearly the same energy can have very different barriers, and the search can miss a lower one. Between HfO₂, Hf₀.₅Zr₀.₅O₂ and ZrO₂ on one electrode, beyond the usual shift between those films, 30% of the barriers differed by over 0.25 eV (14% of their mean), and the worst by 2.5 eV, which can reverse the change on switching. So such a difference may come from the face that was found, and not from the film or electrode."], "members": [{"member": "(001), 8 cation planes thick", "note": "Its cell has 79 Å², with an electrode strained by up to 6%.", "HSE06's edges on r²SCAN+rVV10's line-up": 2.09}, {"member": "(111), 6 cation planes thick", "note": "Its cell has 45 Å², with an electrode strained by up to 6%.", "HSE06's edges on r²SCAN+rVV10's line-up": 2.1}]}, {"quantity": "the electron barrier at the top electrode, with the polarisation pointing away from it, in eV", "methods_and_checks": ["Each is a shorted, periodic stack at 0 K, relaxed in r²SCAN+rVV10 in VASP from one domain, with interfaces that the learned potential PET-MAD proposed. The other methods are single points on that structure. The electrodes are strained onto the film, by amounts and in cells that can differ between members. An alloy is one ordered arrangement. A stack with an electrode of pure Fe, Co or Ni has collinear spin, and any other has no spin, even if it's magnetic. A barrier is the distance from the Fermi level to the film's band edge, extrapolated to its outermost cations along the straight line of the electrostatic potential at its middle's atoms, whose slope is the field. In a polar (001) fluorite that line is fitted with a tail from each face, which falls to 31% a plane, so its field is the one that the middle would have without the faces' distortions. These ideal interfaces miss our marks against measured ones, which are rough, oxidised and full of defects. Our 52 barriers with HSE06's edges are a mean of 0.6 eV (28%) off, counting three that we couldn't calculate as wholly wrong, and their changes between electrodes 0.47 eV (94%), with 71% of signs right. In GaN the Fermi level always came out too near the valence band, by up to 1.2 eV. In our own tests, HSE06 in the whole stack differed from its edges alone by a mean of 0.15 eV, and by up to 0.7 (25%). An electrode twice as thick moved two stacks' barriers by up to 0.07 eV (3%), and Quantum ESPRESSO matched VASP's PBEsol barriers to a mean of 0.01 eV (under 1%). Faces of nearly the same energy can have very different barriers, and the search can miss a lower one. Between HfO₂, Hf₀.₅Zr₀.₅O₂ and ZrO₂ on one electrode, beyond the usual shift between those films, 30% of the barriers differed by over 0.25 eV (14% of their mean), and the worst by 2.5 eV, which can reverse the change on switching. So such a difference may come from the face that was found, and not from the film or electrode."], "members": [{"member": "(001), 8 cation planes thick", "note": "Its cell has 79 Å², with an electrode strained by up to 6%.", "r²SCAN+rVV10": 1.66, "PBEsol": 1.4, "LDA": 1.32, "RPBE": 1.52, "TASK": 2.11}, {"member": "(111), 6 cation planes thick", "note": "Its cell has 45 Å², with an electrode strained by up to 6%.", "r²SCAN+rVV10": 1.67, "PBEsol": 1.44, "LDA": 1.36, "RPBE": 1.56, "TASK": 2.15}], "agreement": {"margin": 0.05, "all methods": {"on_each_member's_sign": {"agree": 2, "disagree": 0}, "on_each_pair's_order": {"agree": 0, "disagree": 0, "too_close_to_tell": 1}}, "PBEsol against r²SCAN+rVV10": {"on_each_member's_sign": {"agree": 2, "disagree": 0}, "on_each_pair's_order": {"agree": 0, "disagree": 0, "too_close_to_tell": 1}, "mean_difference": -0.245, "mean_absolute_difference_as_percent_of_the_mean_size": 14.7, "mean_absolute_difference_in_changes_between_members_as_percent_of_their_mean_size": null}, "LDA against r²SCAN+rVV10": {"on_each_member's_sign": {"agree": 2, "disagree": 0}, "on_each_pair's_order": {"agree": 0, "disagree": 0, "too_close_to_tell": 1}, "mean_difference": -0.325, "mean_absolute_difference_as_percent_of_the_mean_size": 19.5, "mean_absolute_difference_in_changes_between_members_as_percent_of_their_mean_size": null}, "RPBE against r²SCAN+rVV10": {"on_each_member's_sign": {"agree": 2, "disagree": 0}, "on_each_pair's_order": {"agree": 0, "disagree": 0, "too_close_to_tell": 1}, "mean_difference": -0.125, "mean_absolute_difference_as_percent_of_the_mean_size": 7.5, "mean_absolute_difference_in_changes_between_members_as_percent_of_their_mean_size": null}, "TASK against r²SCAN+rVV10": {"on_each_member's_sign": {"agree": 2, "disagree": 0}, "on_each_pair's_order": {"agree": 0, "disagree": 0, "too_close_to_tell": 1}, "mean_difference": 0.465, "mean_absolute_difference_as_percent_of_the_mean_size": 27.9, "mean_absolute_difference_in_changes_between_members_as_percent_of_their_mean_size": null}}}, {"quantity": "the upward polarisation in the film's middle, as a share of the bulk's at the same strain, after relaxing from the upward state", "methods_and_checks": ["Each is a shorted, periodic stack at 0 K, relaxed in r²SCAN+rVV10 in VASP from one domain, with interfaces that the learned potential PET-MAD proposed. The other methods are single points on that structure. The electrodes are strained onto the film, by amounts and in cells that can differ between members. An alloy is one ordered arrangement. A stack with an electrode of pure Fe, Co or Ni has collinear spin, and any other has no spin, even if it's magnetic. The barriers' changes on switching also miss our mark. Eight are a mean of 0.7 eV (130%) from measured ones, which is worse than guessing no change. SrRuO₃'s screening length on BaTiO₃ is 2.1 and 3.4 times two measured ones. An electrode twice as thick moved two stacks' changes by 0.05 eV (14 and 10%). Faces of nearly the same energy can have very different barriers, and the search can miss a lower one. Between HfO₂, Hf₀.₅Zr₀.₅O₂ and ZrO₂ on one electrode, beyond the usual shift between those films, 30% of the barriers differed by over 0.25 eV (14% of their mean), and the worst by 2.5 eV, which can reverse the change on switching. So such a difference may come from the face that was found, and not from the film or electrode."], "members": [{"member": "(001), 8 cation planes thick", "note": "Its cell has 79 Å², with an electrode strained by up to 6%.", "r²SCAN+rVV10": 1.08}, {"member": "(111), 6 cation planes thick", "note": "Its cell has 45 Å², with an electrode strained by up to 6%.", "r²SCAN+rVV10": 0.98}]}, {"quantity": "the top electrode's electron barrier with the polarisation pointing away from it, less that with it pointing towards it, in eV", "methods_and_checks": ["Each is a shorted, periodic stack at 0 K, relaxed in r²SCAN+rVV10 in VASP from one domain, with interfaces that the learned potential PET-MAD proposed. The other methods are single points on that structure. The electrodes are strained onto the film, by amounts and in cells that can differ between members. An alloy is one ordered arrangement. A stack with an electrode of pure Fe, Co or Ni has collinear spin, and any other has no spin, even if it's magnetic. A barrier is the distance from the Fermi level to the film's band edge, extrapolated to its outermost cations along the straight line of the electrostatic potential at its middle's atoms, whose slope is the field. In a polar (001) fluorite that line is fitted with a tail from each face, which falls to 31% a plane, so its field is the one that the middle would have without the faces' distortions. A cubic electrode on a perovskite starts from one registry in both polarities, and otherwise each polarity has its own lowest interfaces. A change in their bonding can outweigh the imperfect screening, and reverse the sign. The barriers' changes on switching also miss our mark. Eight are a mean of 0.7 eV (130%) from measured ones, which is worse than guessing no change. SrRuO₃'s screening length on BaTiO₃ is 2.1 and 3.4 times two measured ones. An electrode twice as thick moved two stacks' changes by 0.05 eV (14 and 10%). Faces of nearly the same energy can have very different barriers, and the search can miss a lower one. Between HfO₂, Hf₀.₅Zr₀.₅O₂ and ZrO₂ on one electrode, beyond the usual shift between those films, 30% of the barriers differed by over 0.25 eV (14% of their mean), and the worst by 2.5 eV, which can reverse the change on switching. So such a difference may come from the face that was found, and not from the film or electrode."], "members": [{"member": "(001), 8 cation planes thick", "note": "Its cell has 79 Å², with an electrode strained by up to 6%.", "r²SCAN+rVV10": -0.63, "PBEsol": -0.62, "LDA": -0.62, "RPBE": -0.63, "TASK": -0.69}, {"member": "(111), 6 cation planes thick", "note": "Its cell has 45 Å², with an electrode strained by up to 6%.", "r²SCAN+rVV10": 0.09, "PBEsol": 0.1, "LDA": 0.1, "RPBE": 0.1, "TASK": 0.12}], "agreement": {"margin": 0.05, "all methods": {"on_each_member's_sign": {"agree": 2, "disagree": 0}, "on_each_pair's_order": {"agree": 1, "disagree": 0}}, "PBEsol against r²SCAN+rVV10": {"on_each_member's_sign": {"agree": 2, "disagree": 0}, "on_each_pair's_order": {"agree": 1, "disagree": 0}, "mean_difference": 0.01, "mean_absolute_difference_as_percent_of_the_mean_size": 2.8, "mean_absolute_difference_in_changes_between_members_as_percent_of_their_mean_size": 0.0}, "LDA against r²SCAN+rVV10": {"on_each_member's_sign": {"agree": 2, "disagree": 0}, "on_each_pair's_order": {"agree": 1, "disagree": 0}, "mean_difference": 0.01, "mean_absolute_difference_as_percent_of_the_mean_size": 2.8, "mean_absolute_difference_in_changes_between_members_as_percent_of_their_mean_size": 0.0}, "RPBE against r²SCAN+rVV10": {"on_each_member's_sign": {"agree": 2, "disagree": 0}, "on_each_pair's_order": {"agree": 1, "disagree": 0}, "mean_difference": 0.005, "mean_absolute_difference_as_percent_of_the_mean_size": 1.4, "mean_absolute_difference_in_changes_between_members_as_percent_of_their_mean_size": 1.4}, "TASK against r²SCAN+rVV10": {"on_each_member's_sign": {"agree": 2, "disagree": 0}, "on_each_pair's_order": {"agree": 1, "disagree": 0}, "mean_difference": -0.015, "mean_absolute_difference_as_percent_of_the_mean_size": 12.5, "mean_absolute_difference_in_changes_between_members_as_percent_of_their_mean_size": 12.5}}}, {"quantity": "the top electrode's effective screening length, in Å", "methods_and_checks": ["Each is a shorted, periodic stack at 0 K, relaxed in r²SCAN+rVV10 in VASP from one domain, with interfaces that the learned potential PET-MAD proposed. The other methods are single points on that structure. The electrodes are strained onto the film, by amounts and in cells that can differ between members. An alloy is one ordered arrangement. A stack with an electrode of pure Fe, Co or Ni has collinear spin, and any other has no spin, even if it's magnetic. A barrier is the distance from the Fermi level to the film's band edge, extrapolated to its outermost cations along the straight line of the electrostatic potential at its middle's atoms, whose slope is the field. In a polar (001) fluorite that line is fitted with a tail from each face, which falls to 31% a plane, so its field is the one that the middle would have without the faces' distortions. The effective screening length is ε₀ times the barrier's change on switching, over the displacement field's. A cubic electrode on a perovskite starts from one registry in both polarities, and otherwise each polarity has its own lowest interfaces. A change in their bonding can outweigh the imperfect screening, and reverse the sign. The barriers' changes on switching also miss our mark. Eight are a mean of 0.7 eV (130%) from measured ones, which is worse than guessing no change. SrRuO₃'s screening length on BaTiO₃ is 2.1 and 3.4 times two measured ones. An electrode twice as thick moved two stacks' changes by 0.05 eV (14 and 10%). Faces of nearly the same energy can have very different barriers, and the search can miss a lower one. Between HfO₂, Hf₀.₅Zr₀.₅O₂ and ZrO₂ on one electrode, beyond the usual shift between those films, 30% of the barriers differed by over 0.25 eV (14% of their mean), and the worst by 2.5 eV, which can reverse the change on switching. So such a difference may come from the face that was found, and not from the film or electrode."], "members": [{"member": "(001), 8 cation planes thick", "note": "Its cell has 79 Å², with an electrode strained by up to 6%.", "r²SCAN+rVV10": -0.046}, {"member": "(111), 6 cation planes thick", "note": "Its cell has 45 Å², with an electrode strained by up to 6%.", "r²SCAN+rVV10": 0.013}]}, {"quantity": "the field along the polarisation, in MV/cm", "methods_and_checks": ["Each is a shorted, periodic stack at 0 K, relaxed in r²SCAN+rVV10 in VASP from one domain, with interfaces that the learned potential PET-MAD proposed. The other methods are single points on that structure. The electrodes are strained onto the film, by amounts and in cells that can differ between members. An alloy is one ordered arrangement. A stack with an electrode of pure Fe, Co or Ni has collinear spin, and any other has no spin, even if it's magnetic. A barrier is the distance from the Fermi level to the film's band edge, extrapolated to its outermost cations along the straight line of the electrostatic potential at its middle's atoms, whose slope is the field. In a polar (001) fluorite that line is fitted with a tail from each face, which falls to 31% a plane, so its field is the one that the middle would have without the faces' distortions. A cubic electrode on a perovskite starts from one registry in both polarities, and otherwise each polarity has its own lowest interfaces. A change in their bonding can outweigh the imperfect screening, and reverse the sign. The barriers' changes on switching also miss our mark. Eight are a mean of 0.7 eV (130%) from measured ones, which is worse than guessing no change. SrRuO₃'s screening length on BaTiO₃ is 2.1 and 3.4 times two measured ones. An electrode twice as thick moved two stacks' changes by 0.05 eV (14 and 10%). Faces of nearly the same energy can have very different barriers, and the search can miss a lower one. Between HfO₂, Hf₀.₅Zr₀.₅O₂ and ZrO₂ on one electrode, beyond the usual shift between those films, 30% of the barriers differed by over 0.25 eV (14% of their mean), and the worst by 2.5 eV, which can reverse the change on switching. So such a difference may come from the face that was found, and not from the film or electrode."], "members": [{"member": "(001), 8 cation planes thick", "note": "Its cell has 79 Å², with an electrode strained by up to 6%.", "r²SCAN+rVV10": 3.6, "PBEsol": 3.54, "LDA": 3.53, "RPBE": 3.59, "TASK": 3.92}, {"member": "(111), 6 cation planes thick", "note": "Its cell has 45 Å², with an electrode strained by up to 6%.", "r²SCAN+rVV10": -0.64, "PBEsol": -0.66, "LDA": -0.66, "RPBE": -0.67, "TASK": -0.8}], "agreement": {"margin": 0.3, "all methods": {"on_each_member's_sign": {"agree": 2, "disagree": 0}, "on_each_pair's_order": {"agree": 1, "disagree": 0}}, "PBEsol against r²SCAN+rVV10": {"on_each_member's_sign": {"agree": 2, "disagree": 0}, "on_each_pair's_order": {"agree": 1, "disagree": 0}, "mean_difference": -0.04, "mean_absolute_difference_as_percent_of_the_mean_size": 1.9, "mean_absolute_difference_in_changes_between_members_as_percent_of_their_mean_size": 0.9}, "LDA against r²SCAN+rVV10": {"on_each_member's_sign": {"agree": 2, "disagree": 0}, "on_each_pair's_order": {"agree": 1, "disagree": 0}, "mean_difference": -0.045, "mean_absolute_difference_as_percent_of_the_mean_size": 2.1, "mean_absolute_difference_in_changes_between_members_as_percent_of_their_mean_size": 1.2}, "RPBE against r²SCAN+rVV10": {"on_each_member's_sign": {"agree": 2, "disagree": 0}, "on_each_pair's_order": {"agree": 1, "disagree": 0}, "mean_difference": -0.02, "mean_absolute_difference_as_percent_of_the_mean_size": 0.9, "mean_absolute_difference_in_changes_between_members_as_percent_of_their_mean_size": 0.5}, "TASK against r²SCAN+rVV10": {"on_each_member's_sign": {"agree": 2, "disagree": 0}, "on_each_pair's_order": {"agree": 1, "disagree": 0}, "mean_difference": 0.08, "mean_absolute_difference_as_percent_of_the_mean_size": 11.3, "mean_absolute_difference_in_changes_between_members_as_percent_of_their_mean_size": 11.3}}}]}